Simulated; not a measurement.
{"formula": "LiY3Rh2", "space_group": "P-3m1", "property": "Bader charges", "method": {"name": "r²SCAN, with Bader's analysis of the density", "program": "our DFT code", "known_error": "In our tests on over 100 crystals, our DFT code's and VASP's mean charges of an element differed by 0.01 e in the median, and by about 0.3 e at most, in perchlorates, where our DFT code's match a calculation with all the electrons."}, "notes": ["Sites are numbered by element in the order of the structure's list, and are given only where an element's atoms differ by 0.05 e or more.", "A Bader charge is not an oxidation state: in a salt it's usually smaller, and in an alloy it also counts how the atoms share the space.", "Our own script averages the atoms' charges, and gives any maximum of the density on a bond between two like atoms of a non-metal or metalloid to those atoms.", "Electrons between the atoms, as in an electride, count as an atom's unless the density has a maximum there."], "structure": {"cell": {"a": 4.868, "c": 12.195}, "sites": [["Li", "2d", "1/3", "2/3", 0.1714], ["Y", "2c", 0, 0, 0.2599], ["Y", "2d", "1/3", "2/3", 0.4234], ["Y", "2d", "1/3", "2/3", 0.9176], ["Rh", "1a", 0, 0, 0], ["Rh", "1b", 0, 0, 0.5], ["Rh", "2d", "1/3", "2/3", 0.6696]], "relaxed_in": "r²SCAN", "starting_structure": "a calculated one from the Alexandria database"}, "values": {"mean_charges_e": {"Li": 0.81, "Y": 1.43, "Rh": -2.55}, "charges_of_unlike_sites_e": {"Y1": 1.43, "Y2": 1.54, "Y3": 1.31, "Rh1": -3.37, "Rh2": -1.77, "Rh3": -2.52}, "mean_basin_volumes_Å3": {"Li": 3.8, "Y": 17.3, "Rh": 34.8}}, "ground_state": {"method": "r²SCAN", "program": "our DFT code", "energy_above_hull_meV_per_atom": 18, "magnetic_order": "none"}, "run_times": {"this_property": ["Our DFT code, r²SCAN single point with Bader charges (12 atoms, 400 k-points): 14 s on 4 vCPUs (AMD EPYC)."]}}